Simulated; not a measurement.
{"formula": "CaMg2Ag2Sn2", "space_group": "R-3m", "property": "surface energy and work function", "of": {"face": "(0 0 0 1)", "terminations": ["Ca, with Sn at 1.93 Å beneath it as cut", "Sn, with Ag at 0.72 Å beneath it as cut"]}, "method": {"name": "r²SCAN on a slab", "program": "dft", "known_error": "In our r²SCAN tests, work functions were 0.2 eV too low on average and up to 0.7 (37 faces of 16 crystals), and five elements' mean surface energies within 21% of measurement; compounds' are untested."}, "notes": ["The surface stress is rough: in our test on one face of a metal, it went from 0.8 to 1.9 N/m with the mesh and the thickness.", "The cut breaks 15.7 Ca–Ag (3.80 Å), 15.7 Ca–Sn (3.33 Å) and 5.2 Ca–Mg (3.48 Å) bonds per nm², for the two new faces together.", "The slab's two sides differ, so its energy and stress are their means, and any pair of numbers is in the order of the terminations.", "The slab is bare and stoichiometric. A learned potential (PET-OMat) chose its cut and starting positions, from which r²SCAN relaxed it, with its middle held. A reconstruction may have been missed, and no other thickness was tried.", "The values leave out spin–orbit coupling."], "structure": {"cell": {"a": 4.696, "c": 25.384}, "sites": [["Ca", "3a", 0, 0, 0], ["Mg", "6c", 0, 0, 0.1373], ["Ag", "6c", 0, 0, 0.4379], ["Sn", "6c", 0, 0, 0.2572]], "relaxed_in": "r²SCAN", "starting_structure": "a calculated one from the Alexandria database", "slab": {"atoms": 14, "thickness_A": 16.9, "surface_cell": {"a": 4.7, "b": 4.7, "gamma": 120.0}}}, "values": {"mean_surface_energy_J_per_m2": 0.86, "work_function_eV": [2.61, 4.98], "mean_tensile_surface_stress_averaged_over_directions_N_per_m": 0.4, "outer_atoms_move_out_from_slab_middle_A": [{"Ca": -0.25}, {"Sn": 0.12}]}, "ground_state": {"method": "r²SCAN", "program": "dft", "energy_above_hull_meV_per_atom": 15, "magnetic_order": "none"}, "notes_on_the_results": {"notes": ["Another cut of this face gives 0.74 J/m²."]}, "run_times": {"this_property": ["The learned potential PET-OMat, first guess at the structure, which DFT may not use (7 atoms): 8 s on 4 vCPUs (AMD EPYC).", "The learned potential PET-OMat, screening and relaxations of candidate slabs, 3 runs (at most 112 atoms): from 71 s (1 face) to 8.2 min (14 faces) on 16 vCPUs, summing to 11 min.", "r²SCAN relaxation in a fixed cell, 6 runs (cell with vacuum): from 18 s (14 atoms, 64 k-points, 5 steps) to 3.2 min (56 atoms, 20 k-points, 6 steps) on 16 vCPUs, summing to 12 min.", "r²SCAN single point, 2 runs: 43 s (14 atoms, 144 k-points, cell with vacuum) and 46 s (7 atoms, 1,152 k-points) on 4 vCPUs (Intel Xeon).", "r²SCAN single point, 10 runs: from 39 s (7 atoms, 1,428 k-points) to 3.9 min (56 atoms, 42 k-points, cell with vacuum) on 16 vCPUs, summing to 19 min.", "Together these used 11 vCPU-hours.", "These runs were for 6 cuts of its faces together."]}}